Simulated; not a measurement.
{"formula": "U3Co2Si7", "space_group": "Cmmm", "property": "Bader charges", "method": {"name": "r²SCAN, with Bader's analysis of the density", "program": "our DFT code", "known_error": "In our tests on over 100 crystals, our DFT code's and VASP's mean charges of an element differed by 0.01 e in the median, and by about 0.3 e at most, in perchlorates, where our DFT code's match a calculation with all the electrons."}, "notes": ["Sites are numbered by element in the order of the structure's list, and are given only where an element's atoms differ by 0.05 e or more.", "A Bader charge is not an oxidation state: in a salt it's usually smaller, and in an alloy it also counts how the atoms share the space.", "Our own script averages the atoms' charges, and gives any maximum of the density on a bond between two like atoms of a non-metal or metalloid to those atoms.", "Electrons between the atoms, as in an electride, count as an atom's unless the density has a maximum there.", "The values leave out spin–orbit coupling.", "The remaining notes are on the crystal's structure and ground state.", "A partly filled 5f shell has several states in r²SCAN, and a calculation can end in one that is up to 0.1 eV per atom above the lowest, with another gap and another ranking of the magnetic orders. In our tests, r²SCAN's volumes for metals with moments on uranium ran from 4% too small to 7% too large.", "DFT can miss strong correlation in the 5f bands of uranium, so the real states at the Fermi level may be quite different.", "r²SCAN can give a metal moments that are too large, or that the real one lacks, and can choose the wrong order."], "caution": "The crystal's structure or ground state is in some doubt; see the notes after the results.", "structure": {"cell": {"a": 3.961, "b": 24.695, "c": 4.017}, "sites": [["U", "2a", 0, 0, 0], ["U", "4j", 0, 0.3163, 0.5], ["Co", "4i", 0, 0.1289, 0], ["Si", "2c", 0.5, 0, 0.5], ["Si", "4i", 0, 0.2213, 0], ["Si", "4i", 0, 0.4134, 0], ["Si", "4j", 0, 0.0872, 0.5]], "relaxed_in": "r²SCAN", "starting_structure": "a calculated one from the Materials Project"}, "values": {"mean_charges_e": {"U": 1.38, "Co": -0.95, "Si": -0.32}, "charges_of_unlike_sites_e": {"U1": 1.26, "U2": 1.44, "Si1": -0.41, "Si2": -0.72, "Si3": -0.07, "Si4": -0.12}, "mean_basin_volumes_Å3": {"U": 19.5, "Co": 13.7, "Si": 15.8}}, "ground_state": {"method": "r²SCAN", "program": "our DFT code", "energy_above_hull_meV_per_atom": 0, "magnetic_order": "antiferromagnetic"}, "notes_on_the_results": {"notes": ["The remaining notes are on the crystal's structure and ground state.", "The ground state's moments on uranium are the spins alone, without the orbital moments that spin–orbit coupling brings. The real moments on uranium, and their order, may be quite different, and in many such metals they vanish.", "In its magnetic order, a distortion strains the crystal by up to 0.4% and shifts atoms by up to 0.08 Å, which is averaged out in the structure that is given."]}, "run_times": {"this_property": ["Our DFT code, r²SCAN single point with Bader charges (24 atoms, 270 k-points, spin-polarised): 3.2 min on 32 vCPUs (AMD EPYC)."]}}